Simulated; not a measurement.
{"property": "capture of carriers at a defect's level", "host": "Hf₀.₅Zr₀.₅O₂ in hafnia's polar orthorhombic form, with Hf and Zr in alternate (001) planes", "formula": "HfZrO4", "space_group": "Pc", "defect": "Au on a site of Hf", "symbol": "Au_Hf", "level": "(+1/0)", "series": ["Capture at the levels of Au_Hf in Hf₀.₅Zr₀.₅O₂ in hafnia's polar orthorhombic form, with Hf and Zr in alternate (001) planes", "Capture at the (+1/0) level of Au_Hf in Hf₀.₅Zr₀.₅O₂ in hafnia's polar orthorhombic form, with Hf and Zr in alternate (001) planes, alone and with a neighbouring defect", "Capture at the (+1/0) level of defects on a site of Hf in Hf₀.₅Zr₀.₅O₂ in hafnia's polar orthorhombic form, with Hf and Zr in alternate (001) planes", "Capture at the (+1/0) level of Au on a cation's site, in several hosts"], "method": "Every value is calculated by DFT, and not measured, in our plane-wave PAW DFT code. Each is under its method's name: the screened hybrid HSE06; DD-r²SCAN, which is r²SCAN with a share of 1/ε∞ = 0.205 of unscreened exact exchange; the middle-range hybrid HISS; or plain r²SCAN, whose gap is too narrow. The cell has 144 sites, on r²SCAN's lattice, with one mean-value k-point and smooth cutoffs centred on 510 eV (HSE06 and HISS) and 540 eV (DD-r²SCAN and r²SCAN). Each charge's start came from a search of many sites, shapes and spins in r²SCAN and HSE06. HSE06 relaxed those starts. To find two states that a downhill path joins, one charge's structure is then given the other charge and relaxed. Each method relaxed both states at those spins, and followed each along the line through the minima, with closed shells kept unpolarised. Lower electronic states were searched for at both minima's structures, and not at the other points. The points take a looser SCF tolerance than the default, which moved a test's energy by under 0.2 meV. Where the carrier leaves its orbital on the defect, the difference of the two curves is extended as a straight line. Levels have Kumagai and Oba's correction (Phys. Rev. B 89, 195205), and count from that method's own band edges. The ions beyond the cell are added, as a second vibration that a point charge displaces, to the relaxation energies, Huang–Rhys factors, light, barriers and cross-sections. Cross-sections follow Alkauskas, Yan and Van de Walle (Phys. Rev. B 90, 075202), on each method's anharmonic curves. All take HSE06's electron–phonon coupling with the bands within 26 meV of the edge, uncorrected for the cell's charge, and a point charge's Sommerfeld factor at HSE06's harmonic mean mass. That analysis is by our own code. There is no spin–orbit coupling, dispersion term, vibrational entropy or narrowing of the gap by vibrations.", "lab_check": {"result": "This kind missed most of the marks that were set before it was compared with measurements. Only its levels passed. The figures are HSE06's, mostly for Si, Ge and GaN, and no gate oxide or silicon nitride was checked.", "levels": "Passed in HSE06 and DD-r²SCAN, and missed in the other two. 55 of 57 were found, and missed by 0.13 eV on average (10% of the gap), and by up to 0.67. DD-r²SCAN's missed by 0.13, HISS's by 0.18 and r²SCAN's by 0.28. Differences within a host missed by 0.14 eV, which is 90% of their mean size, though those over 0.2 eV had the right sign in 93% of pairs. The only three in oxides (Ga₂O₃ and ZnO) were all about 0.4 eV too shallow (34 to 71% of their depth). HSE06's gaps of GaN and AlN are 8% too narrow, and the other hybrids' 5 to 16% too wide. Oxides' gaps may be further off.", "relaxation_energies": "Missed. 20 were too large by 0.17 eV on average (53% of the measured mean), as an offset and not a factor, and the other hybrids' were larger still. In GaN about 0.07 eV of that comes from how the measured ones are defined. Changes within a host were good to 28%, and those over 0.1 eV had the right sign in 96% of pairs. Ten phonon energies were 37% too low, largely as they leave out the ions beyond the cell.", "light": "Missed. All 16 energies were too low, by 0.45 eV on average (17%; DD-r²SCAN's missed by 12% and HISS's by 11%) and by up to 1.3 in ZnO, though changes over 0.2 eV within a host all had the right sign. Ten widths in GaN were within 11% on average, but their order was unreliable.", "cross_sections": "Missed badly. 30 of 44 got a value. The 16 that release under three times their relaxation energy were off by a median factor of 10, and by up to 10⁵. The other 14 were off by a median factor of about 6,000, and by up to 10¹⁰ or more, nearly all too low, as were all 7 at attractive centres.", "barriers": "Missed. The cross-sections' own had a value for only 11, which missed by 0.02 eV on average, or as much as their size. Of the 16 classical barriers on the curves, 8 were under 0.1 eV, and the rest were 0.12 to 2.3 eV. So a high barrier or a small cross-section here doesn't show that the real capture is slow."}, "known_error": "A random sample, of 69 levels of 25 defects, was repeated in HSE06 in a cell about twice as large, at one k-point. In gaps over 2 eV the levels moved by 0.3% of the gap on average, the relaxation energies by 1.5% of their mean and the barriers by 5% of theirs. In narrower gaps those were 1.3%, 7% and 27%, the last mostly in a few cases. Cross-sections typically moved under twofold, but at worst by over 10⁵ (in Ge). By the later, fuller set of those repeats, about one in nine distances between the minima, and one in seven Huang–Rhys factors, moved by 10% or more. Searching 26 crossings in all coordinates changed their barriers by about 20% of their mean, and lowered 5 by over 0.1 eV. In a small cell, VASP's HSE06 repeated 172 sums of the two relaxation energies to 0.3% of their mean in the wider gaps, and to 0.5% in the narrower. In one more it ended in another electronic state, and was 55% higher. A barrier that rests on an extended curve is rough. Searching 47 defects again, with three times the random moves, found a state that was over 0.1 eV lower at 5 of their 154 stable charges (3%), all in oxides.", "definitions": "Q is the mass-weighted distance along the straight line from the higher charge's minimum (x = 0) to the lower's (x = 1). A charge's relaxation energy is its energy at the other's structure above its own minimum. Its phonon energy is from the cell's curvature along Q about that minimum, and its Huang–Rhys factor counts the phonons in its relaxation. A barrier on the curves is the least classical energy at which the two states meet, with the carrier at its band's edge. Tunnelling or a crossing off the line can make a real activation energy far lower, and a repulsive centre's field adds to it. Marcus's is (released − λ)²/4λ, for the mean relaxation energy λ, where the two are within twofold. A capture is inverted if it releases more than the final charge's relaxation energy. Light's energies are vertical ones, between the level and that band's edge. They're given where they lie in the gap and both charges keep the carrier on the defect, and don't show that it glows. A width is at half height, for a Gaussian. It takes one vibration along the line for all those in the cell, and so is narrower than they would give wherever soft and stiff ones both take part. A cross-section is for direct capture by many phonons alone, into one final structure, and is the coefficient over √(3kT/m), with the density-of-states mass. It leaves out capture through excited or hydrogen-like states, other vibrations, Auger capture and light, so a real one can be far larger. The carrier is taken to be in its band, though many oxides trap holes by themselves. A host's atom between the sites, with an empty site beside it, has sometimes just swung aside by about 1 Å, with its bonds whole. A small v is a vacancy.", "notes_with_values_in_HSE06_unless_they_name_another_method": ["In this host HSE06 traps a hole with no defect, about 0.35 eV from its band's edge. So a defect binds one only by as much as its level is deeper than that."], "band_gap_eV": {"HSE06": 5.62, "DD-r²SCAN": 6.33, "HISS": 6.49, "r²SCAN": 4.47}, "level_above_valence_band_eV": {"HSE06": 1.34, "DD-r²SCAN": 1.58, "HISS": 1.77, "r²SCAN": 0.68}, "distance_between_the_minima_u½Å": {"HSE06": 4.33, "DD-r²SCAN": 4.39, "HISS": 4.58, "r²SCAN": 3.89}, "longest_move_of_an_atom_Å": {"HSE06": 0.51, "DD-r²SCAN": 0.52, "HISS": 0.56, "r²SCAN": 0.44}, "part_of_each_relaxation_energy_from_ions_beyond_the_cell_eV": 0.29, "states": [{"charge": 1, "net_spin_μB": 0, "structure_in_HSE06": "One Au lies 0.34 Å from a 7-fold site of Hf, with 6 O at 1.97 to 2.04 Å.", "relaxation_energy_eV": {"HSE06": 1.38, "DD-r²SCAN": 1.43, "HISS": 1.66, "r²SCAN": 0.98}, "phonon_energy_meV": {"HSE06": 33, "DD-r²SCAN": 33, "HISS": 35, "r²SCAN": 30}, "Huang_Rhys_factor": {"HSE06": 36.0, "DD-r²SCAN": 38.0, "HISS": 42.0, "r²SCAN": 27.0}}, {"charge": 0, "net_spin_μB": 1, "structure_in_HSE06": "One Au lies 0.30 Å from a 7-fold site of Hf, with 6 O at 1.99 to 2.58 Å.", "relaxation_energy_eV": {"HSE06": 1.68, "DD-r²SCAN": 1.74, "HISS": 1.91, "r²SCAN": 1.42}, "phonon_energy_meV": {"HSE06": 25, "DD-r²SCAN": 25, "HISS": 26, "r²SCAN": 24}, "Huang_Rhys_factor": {"HSE06": 60.0, "DD-r²SCAN": 61.0, "HISS": 65.0, "r²SCAN": 51.0}}], "electron_capture": {"reaction": "Au_Hf(+1) + e⁻ → Au_Hf(0)", "centre": "attractive", "energy_released_eV": {"HSE06": 4.28, "DD-r²SCAN": 4.75, "HISS": 4.73, "r²SCAN": 3.78}, "barrier_rests_on_an_extended_curve_in": "HSE06, DD-r²SCAN, HISS and r²SCAN", "Marcus's_barrier_eV": {"HSE06": 1.23, "DD-r²SCAN": 1.58, "HISS": 1.21, "r²SCAN": 1.39}, "emitted_light_eV": {"HSE06": 2.6, "DD-r²SCAN": 3.01, "HISS": 2.82, "r²SCAN": 2.36}, "its_width_at_0_K_eV": {"HSE06": 0.58, "DD-r²SCAN": 0.59, "HISS": 0.6, "r²SCAN": 0.55}, "absorbed_light_that_frees_the_carrier_eV": {"DD-r²SCAN": 6.18, "HISS": 6.39}, "doubts_on_the_cross_section": "An attractive centre often captures much faster through its hydrogen-like states.", "direct_multiphonon_cross_section_at_300_K_cm²": {"HSE06": "under 1e-24", "DD-r²SCAN": "under 1e-24", "HISS": "under 1e-24", "r²SCAN": "under 1e-24"}, "in_HSE06": {"coupling_eV_per_u½Å": 0.0057, "coupling_taken_at": "Au_Hf(0)", "Sommerfeld_factor_at_300_K": 9.2}}, "hole_capture": {"reaction": "Au_Hf(0) + h⁺ → Au_Hf(+1)", "centre": "neutral", "energy_released_eV": {"HSE06": 1.34, "DD-r²SCAN": 1.58, "HISS": 1.77, "r²SCAN": 0.68}, "barrier_on_the_curves_eV": {"HSE06": 0.0, "DD-r²SCAN": 0.01, "HISS": 0.0, "r²SCAN": 0.04}, "Marcus's_barrier_eV": {"HSE06": 0.01, "DD-r²SCAN": 0.0, "HISS": 0.0, "r²SCAN": 0.06}, "emitted_light_eV": {"DD-r²SCAN": 0.15, "HISS": 0.11}, "absorbed_light_that_frees_the_carrier_eV": {"HSE06": 3.02, "DD-r²SCAN": 3.32, "HISS": 3.67, "r²SCAN": 2.1}, "doubts_on_the_cross_section": "A value over 1.7e-14 cm² passes what s-wave scattering allows at 300 K, so it only shows that the capture is very fast.", "direct_multiphonon_cross_section_at_300_K_cm²": {"HSE06": 4.5e-14, "DD-r²SCAN": 3.6e-14, "HISS": 4.3e-14, "r²SCAN": 1.1e-14}, "its_range_among_the_hybrids_in_decades": 0.1, "in_HSE06": {"coupling_eV_per_u½Å": 0.025, "coupling_taken_at": "Au_Hf(+1)", "Sommerfeld_factor_at_300_K": 1.0, "coefficient_at_300_K_cm³_per_s": 3.3e-07, "cross_section_cm²": {"150 K": 7.2e-14, "450 K": 3.2e-14}, "its_activation_energy_near_300_K_eV": -0.02}}, "agreement_between_methods": {"the_level_lies": {"in the gap's lower half": "HSE06, DD-r²SCAN, HISS and r²SCAN"}, "the_lower_barrier_on_the_curves_is": {"the hole's": "HSE06, DD-r²SCAN, HISS and r²SCAN"}, "the_electron's_capture_is": {"inverted": "HSE06, DD-r²SCAN, HISS and r²SCAN"}, "the_hole's_capture_is": {"not inverted": "HSE06 and r²SCAN", "inverted": "DD-r²SCAN and HISS"}, "range_of_λ_among_the_hybrids_as_percent_of_its_mean": 15}, "atoms_in_HSE06": {"orbital_that_takes_the_carrier": "By Löwdin's projections at x = 0.4 and one k-point, which can make like atoms differ, it has 32% on Au1 (mostly d), 24% on O1 (mostly p) and 15% on O6 (mostly p), and 1% on the half of the atoms that is furthest from the defect.", "bonds_and_near_distances_that_change_most_Å_from_+1_to_0": ["O6–Au1 2.038 → 2.583", "Hf1–O6 2.543 → 2.121", "O1–Au1 1.973 → 2.195", "O5–Zr2 2.469 → 2.314", "Zr1–O1 2.246 → 2.129", "Hf2–O7 2.326 → 2.210"], "columns": "atom | place at x = 0, in Å from the defect's middle | move to x = 1, in Å | moments at x = 0 and 1, in μB | Bader charges likewise", "nearest_atoms": ["Au1 | 0.00 0.00 0.00 | -0.14 -0.08 0.02 | 0.00 0.34 | 1.76 1.47", "O1 | 0.23 -0.95 1.72 | 0.04 0.03 0.29 | 0.00 0.42 | -1.10 -1.07", "O2 | 1.52 -0.93 -0.84 | -0.09 0.01 -0.03 | 0.00 0.02 | -1.12 -1.17", "O3 | 1.05 1.34 1.03 | -0.08 -0.02 -0.03 | 0.00 0.03 | -1.15 -1.20", "O4 | -1.06 -1.48 -0.88 | -0.07 -0.10 0.02 | 0.00 0.02 | -1.13 -1.16", "O5 | -1.49 1.03 0.93 | -0.11 -0.06 0.05 | 0.00 0.02 | -1.15 -1.19", "O6 | 0.60 1.26 -1.49 | 0.36 0.34 -0.11 | 0.00 0.04 | -1.16 -1.33", "Zr1 | 2.14 0.02 2.40 | -0.01 0.04 -0.02 | 0.00 0.00 | 2.74 2.74", "Hf1 | 2.44 2.47 -0.20 | -0.04 -0.05 -0.06 | 0.00 0.00 | 2.77 2.78", "O7 | 3.37 1.09 -1.48 | 0.11 -0.06 0.00 | 0.00 0.00 | -1.39 -1.39", "Zr2 | -3.24 0.02 2.35 | 0.00 0.02 -0.01 | 0.00 0.00 | 2.74 2.74", "O9 | 1.46 -0.97 4.12 | 0.06 0.05 0.08 | 0.00 0.05 | -1.37 -1.35", "Hf2 | 5.01 0.05 -0.20 | 0.01 0.01 -0.01 | 0.00 0.00 | 2.79 2.78"]}, "curves_in_HSE06": {"columns": "x | Q in u½Å | the cell's energy in eV above its own minimum, of Au_Hf(+1) | of Au_Hf(0). Brackets mark a point that the curve leaves out, as one charge's electrons are changing their state there or before it, and a dash one that wasn't obtained.", "points": ["-0.79 | -3.41 | 2.634 | –", "-0.61 | -2.66 | 1.437 | –", "-0.43 | -1.88 | 0.636 | –", "-0.27 | -1.17 | 0.220 | (2.003)", "0.00 | 0.00 | 0.000 | 1.393", "0.20 | 0.87 | 0.083 | 0.837", "0.40 | 1.73 | 0.281 | 0.454", "0.60 | 2.60 | 0.535 | 0.201", "0.80 | 3.46 | 0.811 | 0.052", "1.00 | 4.33 | 1.096 | 0.000", "1.33 | 5.77 | 1.637 | 0.168", "1.62 | 6.99 | 2.274 | 0.633", "1.89 | 8.17 | (3.156) | 1.422", "2.17 | 9.37 | (4.407) | 2.611"]}, "host_crystal": {"primitive_cell_Å": ["0.0000 5.0511 0.0000", "-0.0077 0.0000 5.0781", "5.2654 0.0000 -0.0080"], "supercell_matrix": [[-2, 1, -1], [1, -2, -1], [-1, -2, 1]], "nearest_image_Å": 12.5, "means_over_directions_in_r²SCAN": {"optical_permittivity": 4.88, "static_permittivity": 23.6, "mean_longitudinal_optical_phonon_meV": 83}, "masses_of_one_band_and_valley_in_HSE06": {"electron": {"density_of_states": 1.8, "harmonic_mean": 1.8}, "hole": {"density_of_states": 2.5, "harmonic_mean": 1.7}}}, "run_times": ["HSE06 relaxation and search for lower electronic states in our DFT code, 2 runs (144 atoms): 28 to 32 s each on one H100.", "HSE06 relaxation and search for lower electronic states in our DFT code (144 atoms): 581 s on 32 vCPUs (AMD EPYC 9755).", "HSE06 in our DFT code: both charges' relaxations, the points of both curves, and the searches for lower electronic states (144 atoms): 242 s on one H100.", "HSE06 relaxation of the perfect supercell, and band edges in the primitive cell, in our DFT code (144 atoms): 24 s on one H200.", "HSE06 electron–phonon couplings with the band edges in our DFT code (144 atoms): 139 s on one H100.", "DD-r²SCAN in our DFT code: both charges' relaxations, the points of both curves, and the searches for lower electronic states (144 atoms): 287 s on one H100.", "DD-r²SCAN relaxation of the perfect supercell, and band edges in the primitive cell, in our DFT code (144 atoms): 24 s on one H200.", "HISS in our DFT code: both charges' relaxations, the points of both curves, and the searches for lower electronic states (144 atoms): 322 s on one H100.", "HISS relaxation of the perfect supercell, and band edges in the primitive cell, in our DFT code (144 atoms): 34 s on one H200.", "r²SCAN in our DFT code: both charges' relaxations, the points of both curves, and the searches for lower electronic states (144 atoms): 1,160 s on 32 vCPUs (AMD EPYC 9755).", "r²SCAN relaxation of the perfect supercell, and band edges in the primitive cell, in our DFT code (144 atoms): 17 s on 32 vCPUs (AMD EPYC)."]}